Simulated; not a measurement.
{"formula": "Mg5(BO3)3F", "space_group": "Pnma", "property": "point defect", "of": {"defect": "N on O's site", "site": ["O", "8d", 0.0542, 0.5546, 0.7431]}, "method": {"name": "DD-RSH-CAM supercell at one k-point, with the atoms held where r²SCAN left them after a search in PBEsol, and corrected for its size, with a higher spin's energy counted from its closed shell's by a second code", "program": "VASP 6.6.1, with our DFT code for the band gap and the permittivities, our DFT code for the energy of a higher spin against its closed shell, and pydefect 0.10.1 for the correction", "known_error": "Four deep acceptors' levels were 0.4 to 1.2 eV deeper than measured. None of those checks against measurement had a state whose energy was counted from its closed shell's by a second code, as one is here."}, "notes": ["Charges from +1 to −1 were calculated, in a supercell of 144 atoms whose images lie 9.1 Å apart. There, at one mean-value k-point, away from Γ, VASP relaxed eleven defect structures with PBEsol, and then, with r²SCAN, the best at each charge that the defect held. A relaxation stops, often at its first step in the second functional, once it is predicted to gain under 4 meV more in the first or 8 meV in the second, and that gain is counted. One that runs out of steps may have up to 50 meV left. The size correction (after Kumagai and Oba) uses a static permittivity of 6.5 to 7.2 by axis. Of three sites it is on the one that is lowest at a charge of −1, by 0.49 and 0.51 eV in PBEsol. Its other charges were started only there, and on another site its levels may differ. Of the five sites that O has, only three were calculated.", "In our tests on nine oxides of Zn, Cd or main-group metals, DD-RSH-CAM's gap was always wider than the measured one, by 0.7 eV on average. So this gap may be too wide, and levels may lie nearer one edge or both than is given.", "The remaining notes are on the crystal's structure and ground state.", "The gap in r²SCAN is typically 20 to 30% too narrow, by our tests."], "caution": "Some of these results are doubtful; see the notes after them.", "structure": {"cell": {"a": 10.046, "b": 14.822, "c": 4.528}, "sites": [["Mg", "4c", 0.0808, 0.25, 0.0027], ["Mg", "8d", 0.1312, 0.0571, 0.4996], ["Mg", "8d", 0.1515, 0.6487, 0.4891], ["B", "4c", 0.2223, 0.25, 0.4538], ["B", "8d", 0.0743, 0.576, 0.0354], ["O", "4c", 0.2537, 0.25, 0.7486], ["O", "8d", 0.0079, 0.1352, 0.8112], ["O", "8d", 0.0542, 0.5546, 0.7431], ["O", "8d", 0.1845, 0.5455, 0.194], ["O", "8d", 0.2007, 0.171, 0.2975], ["F", "4c", 0.4427, 0.25, 0.1849]], "relaxed_in": "r²SCAN", "starting_structure": "a calculated one from the Materials Project"}, "values": {"host_band_gap_eV": 9.85, "stable_charges": [1, 0, -1], "transition_levels": [{"charges": "+1/0", "above_valence_band_eV": null, "below_conduction_band_eV": null}, {"charges": "0/-1", "above_valence_band_eV": 4.86, "below_conduction_band_eV": 4.99}]}, "ground_state": {"method": "r²SCAN", "program": "our DFT code", "energy_above_hull_meV_per_atom": 0, "magnetic_order": "none"}, "notes_on_the_results": {"notes": ["VASP then ran DD-RSH-CAM on three of the defect's structures and on the perfect cell, with the atoms held. Those are the states that were stable in r²SCAN or might become so, and the hybrid hasn't tested any other charge. The valence-band top is the perfect cell's highest level, moved by r²SCAN's step from its k-point to the true top, and the gap of 9.8 eV is DD-RSH-CAM's by our DFT code. DD-RSH-CAM's share of exact exchange falls from 100% at short range to 38% at long range, which is the inverse of the crystal's electronic permittivity, and is half way between at 0.3 Å.", "As the Fermi level rises through the gap, the defect's charge goes from +1 to 0, then −1. (0/−1) lies 4.86 eV above the valence-band top and 4.99 eV below the conduction-band bottom.", "At a charge of −1, it has 2 B at 1.42 to 1.70 Å and 3 Mg at 2.12 to 2.20 Å, where O had 1 B at 1.38 Å and 3 Mg at 2.05 to 2.16 Å, and lies 0.4 Å off the site. At a charge of 0, with one unpaired electron and 76% of the atoms' spin on one N, it has 2 B at 1.44 to 1.75 Å and 2 Mg at 2.27 to 2.31 Å, where O had 1 B at 1.38 Å and 3 Mg at 2.05 to 2.16 Å (of which 1 Mg is now 2.42 Å away), and lies 0.4 Å off the site. At a charge of +1, with two unpaired electrons and 76% of the atoms' spin on one N, it has 1 B at 1.48 Å and 3 Mg at 2.30 to 2.36 Å, where O had 1 B at 1.38 Å and 3 Mg at 2.05 to 2.16 Å.", "Where a closed shell's last filled and first empty orbitals lay close in energy and were at least partly localised, our DFT code relaxed it in r²SCAN both without spin and as a triplet. For the charge of +1, where they lay 0.08 eV apart, the triplet was then relaxed in VASP too, and there it lies 0.74 eV lower than the closed shell, and so takes its place. Our DFT code then ran DD-RSH-CAM on both spins, each held at its own structure in r²SCAN. The higher spin's energy is VASP's for the closed shell plus our DFT code's difference, and its atoms' spins are our DFT code's, by Hirshfeld's partition. In DD-RSH-CAM the triplet at +1 is 1.93 eV lower than the closed shell, and takes its place. No state with opposed spins and no net moment was sought.", "At a charge of +1, DD-RSH-CAM leaves a force of 1.6 eV/Å, net of any in the perfect cell, on an atom, so that state might gain up to some tenths of an eV by relaxing.", "Each charge's spin was chosen at a k-point that splits degenerate levels, and in PBEsol unless another came close there or a triplet was run as above, so a higher one may be the true one. Only the nearest neighbours are listed, so longer bonds may be left out.", "With two or more holes, this defect may have a lower structure than the search found, since the atoms around it can then bond or move in more ways than were tried. So the values that this is likeliest to change aren't given, and the others are for the structures that were found."]}, "run_times": {"this_property": ["Our DFT code, r²SCAN DFPT permittivity and Born charges with their ground state (72 atoms, 16 k-points, further k-points of its own for the field's response): 69 s on 16 vCPUs (AMD EPYC).", "Our DFT code, RPA@r²SCAN dielectric matrix at one q-point with its ground state (72 atoms, 2 k-points, 2,813 empty bands, 100 eV screening cutoff): 6.1 min on 16 vCPUs (AMD EPYC).", "Our DFT code, DD-RSH-CAM single point (72 atoms, 8 k-points): 2.9 min on 32 vCPUs (AMD EPYC).", "Our DFT code, DD-RSH-CAM's screened stand-in single point with band energies (72 atoms, 8 k-points, bands at 1 k-point): 3.5 min on 32 vCPUs (AMD EPYC).", "Our DFT code, r²SCAN single point (72 atoms, 16 k-points): 11 s on 16 vCPUs (AMD EPYC).", "Our DFT code, HSE06 single point with band energies (72 atoms, 8 k-points, bands at 1 k-point): 3.1 min on 32 vCPUs (AMD EPYC).", "Our DFT code, r²SCAN single point with band energies (72 atoms, 32 k-points, bands at 4 k-points): 20 s on 16 vCPUs (AMD EPYC).", "Our DFT code, r²SCAN DFPT Γ-point phonons, permittivity and Born charges with their ground state (72 atoms, 16 k-points, further k-points of its own for the field's response): 5.1 min on 16 vCPUs (AMD EPYC).", "pydefect, finite-size charge corrections, 15 runs: 3 to 4 s each on 4 vCPUs (AMD EPYC), summing to 48 s.", "Our DFT code, r²SCAN relaxation of a supercell's atoms, to compare its spins, 2 runs (144 atoms, 1 k-point): 3.2 min (2 steps) and 25 min (spin-polarised, 9 steps) on 4 vCPUs (Intel Xeon).", "Our DFT code, DD-RSH-CAM single point of a supercell, to compare its spins, 2 runs (144 atoms, 1 k-point): 9.2 min and 46 min (spin-polarised) on 4 vCPUs (Intel Xeon).", "Its runs, timed or not, include those on the perfect crystal, and the semilocal search for the defect's structures."]}}